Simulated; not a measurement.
{"formula": "La3Au4Al2", "space_group": "C2/m", "property": "plasma frequency and Fermi velocity", "method": {"name": "r²SCAN", "program": "The DFT code and BoltzTraP2 26.3.1", "known_error": "In our tests on 28 metals, its plasma frequencies missed the measured ones by 13% in the median and were mostly too high, most of all in the magnets Fe and FeSn, at 1.7 and 2.6 times the measured."}, "notes": ["BoltzTraP2 interpolated the bands from 2017 irreducible k-points. The sums over the Fermi surface are at 300 K, without spin–orbit coupling. The plasma frequency is Drude's, unscreened. All electrons are taken to have one mean free path λ, which isn't calculated. Correlations that make electrons heavier are left out."], "structure": {"cell": {"a": 11.395, "b": 4.599, "c": 8.908, "beta": 113.46}, "sites": [["La", "2a", 0, 0, 0], ["La", "4i", 0.366, 0, 0.3107], ["Au", "4i", 0.095, 0, 0.4101], ["Au", "4i", 0.2851, 0, 0.9268], ["Al", "4i", 0.3348, 0, 0.6635]], "relaxed_in": "r²SCAN", "starting_structure": "a calculated one from the Open Quantum Materials Database"}, "values": {"plasma_frequency_eV": 3.26, "rms_fermi_velocity_1e5_m_per_s": 3.73, "resistivity_times_mean_free_path_1e-16_ohm_m2": 19.7, "lowest_plasma_frequency_eV": 2.67, "highest_plasma_frequency_eV": 3.82, "resistivity_times_mean_free_path_along_best_axis_1e-16_ohm_m2": 16.3, "resistivity_times_mean_free_path_along_worst_axis_1e-16_ohm_m2": 25.7}, "ground_state": {"method": "r²SCAN", "program": "dft", "energy_above_hull_meV_per_atom": 4, "magnetic_order": "none"}, "notes_on_the_results": {"notes": ["The plasma frequency is 3.82 eV along b, 3.21 at 15° from c and 2.67 at 15° from the normal to the bc plane, with a root mean square of 3.26. On their own k-mesh, these sums have 0.70 states per eV and atom at the Fermi level.", "The resistivity times λ is 16.3 × 10⁻¹⁶ Ω m² along b, 19.2 at 8° from c and 25.7 at 8° from the normal to the bc plane, with a harmonic mean of 19.7."]}, "run_times": {"this_property": ["r²SCAN single point with band energies, 8 runs (9 atoms, 240 k-points): from 12 s (bands at 112 k-points) to 31 s (bands at 1,009 k-points) on 16 vCPUs (AMD EPYC), summing to 3.2 min.", "BoltzTraP2, band interpolation and Boltzmann transport, 4 runs (9 atoms, 5 bands): from 4 s (112 irreducible k-points) to 21 s (2,017 irreducible k-points) on 4 vCPUs (AMD EPYC), summing to 35 s.", "Together these used 53 vCPU-minutes."]}}